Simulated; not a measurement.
{"formula": "C14H14Mn2N2O16P2", "space_group": "P-1", "property": "band gap", "method": {"name": "HSE06, without phonons or spin–orbit coupling", "program": "dft", "known_error": "In our tests on eight chalcogenides of divalent manganese, HSE06 missed the measured gap by 0.3 eV on average, and was about 1 eV too narrow in the one oxide."}, "notes": ["Whether the gap is direct is judged in the zone of the magnetic cell, which is twice as large as the crystal's primitive cell and folds its bands.", "HSE06 can hold up moments and open a false gap in a compound that is really a metal, as many with one d electron or a mixed valence are.", "The remaining notes are on the crystal's structure and ground state.", "r²SCAN+rVV10 can choose the wrong magnetic order, or give one to a crystal that really has none."], "values": {"band_gap_eV": 1.99, "gap_type": "indirect, but nearly direct", "least_direct_gap_eV": 2.01}, "structure": {"cell": {"a": 5.988, "b": 6.634, "c": 12.915, "alpha": 92.47, "beta": 95.69, "gamma": 106.72}, "sites": [["N", "2i", 0.0303, 0.2708, 0.4119], ["H", "2i", 0.0036, 0.8144, 0.206], ["H", "2i", 0.1242, 0.8151, 0.7393], ["H", "2i", 0.1753, 0.3502, 0.5664], ["H", "2i", 0.1941, 0.3562, 0.3862], ["H", "2i", 0.1939, 0.8331, 0.3649], ["H", "2i", 0.3883, 0.0764, 0.9177], ["H", "2i", 0.5069, 0.0124, 0.6847], ["Mn", "2i", 0.2211, 0.4046, 0.0377], ["C", "2i", 0.0173, 0.268, 0.515], ["C", "2i", 0.1534, 0.8272, 0.6581], ["C", "2i", 0.1905, 0.8362, 0.4483], ["C", "2i", 0.3643, 0.936, 0.6252], ["C", "2i", 0.3651, 0.4387, 0.7997], ["C", "2i", 0.3876, 0.9423, 0.5186], ["C", "2i", 0.4151, 0.4797, 0.2584], ["P", "2i", 0.2522, 0.9187, 0.0898], ["O", "2i", 0.129, 0.9468, 0.1877], ["O", "2i", 0.1362, 0.703, 0.0316], ["O", "2i", 0.1752, 0.3451, 0.7472], ["O", "2i", 0.2204, 0.4214, 0.2022], ["O", "2i", 0.261, 0.0977, 0.0198], ["O", "2i", 0.4014, 0.4729, 0.8982], ["O", "2i", 0.4443, 0.479, 0.3557], ["O", "2i", 0.4911, 0.0673, 0.8618]], "relaxed_in": "r²SCAN+rVV10", "starting_structure": "a measured one from the Crystallography Open Database"}, "ground_state": {"method": "r²SCAN+rVV10", "program": "dft", "energy_above_hull_meV_per_atom": 143, "band_gap_eV": 0.34, "magnetic_order": "antiferromagnetic"}, "run_times": {"this_property": ["HSE06 single point with band energies (100 atoms, 6 k-points, bands at 6 k-points, spin-polarised): 2.3 min on 32 vCPUs (AMD EPYC)."]}}